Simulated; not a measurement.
{"molecule": "BMe(OH2)", "what": "The cross section and rate for the ionisation of aqua(methyl)boron by electrons, with its polarisability, in the gas", "formula": "CH5BO", "ligands": {"Me": "methyl", "OH2": "aqua"}, "about": "Each species is calculated as one molecule in vacuum, in its lowest form found. Molecules are chosen to fill series, and some have never been made.", "note": "BMe(OH2) has its OH2 only loosely held, 2.3 Å from B at the nearest, with no true bond.", "series": ["The ions of MMe(OH2), in the gas", "The ions of B(OH2)X, in the gas", "The ions of BMeL (L neutral), in the gas", "The ions of BMeₙ(OH2), in the gas"], "method": {"structure": "The lowest form found of the neutral, a singlet, from starts that the learned potential OrbMol-v2 proposed. It was relaxed in ωB97X-D3(BJ), in PySCF.", "cross_section": "The binary-encounter-Bethe (BEB) model of Kim and Rudd (Phys. Rev. A 50, 3954), a formula with no fitted constant, on the binding and kinetic energies of Hartree–Fock orbitals from PySCF 2.15.1. Those are in def2-TZVP. The level with the largest share (99%) of the orbital that ωB97X-D3(BJ)'s ion lacks is moved to ωB97M-V's vertical ionisation energy, as is any that lies above that, and the others keep Hartree–Fock's energies, which are often too deep. The rates depend strongly on those levels, so they're rougher than the peak. It's the total over all the ions that a collision gives, but leaves out excitation followed by autoionisation. Orbitals of like energies are listed together.", "on_G₀W₀'s_levels": "The same sum, on ωB97X-D3(BJ)'s orbitals in that basis, with their binding energies from PySCF's G₀W₀ (density-fitted, by analytic continuation), and with no level moved. Each estimates a band of the photoelectron spectrum, without spin–orbit coupling, though beyond about 20 eV a real band often breaks up into satellites. Levels that DFT puts deeper than 40 eV only keep DFT's energies, and are marked so. A level's make-up is Löwdin's, in the free atoms' orbitals.", "dipole_and_polarisability": "ωB97M-V without its VV10 term, in PySCF, with all electrons in x2c-TZVPPall and diffuse functions. The polarisability is the electronic part alone, from the dipole in small static fields."}, "checks_against_measurements": ["On 13 measured peak cross sections of main-group molecules (etchants, CO2 and halides of Si, Ga, Ge and Sn), BEB on Hartree–Fock's levels is off by a mean of 1.54 Å² (20.6%), and it misses the limits that were set beforehand (20% in values, 50% in their differences, and 85% of those with the right sign). Its mean signed error is -9.8%, and its largest is 3.71 Å². Its differences between related molecules are 38% off, and 10 of the 11 that are clearly not zero have the right sign. On those 13, BEB on G₀W₀'s levels is off by 22.7%, and misses the limits too. On 7 more (alcohols, oxides of nitrogen and C2H2), which are too few to judge, the two are off by 12.5% and 20.6%, or 16.1% and 19.5% with a rough value for SiMe4.", "The rates, and the cross sections away from the peak, aren't checked.", "On 240 measured photoelectron bands up to 20 eV, of 50 small closed-shell molecules with no metal (matched in order), G₀W₀ is off by a mean of 0.24 eV (1.6%) and at most 1.0 eV, which passes the limit of 3% that was set beforehand. On 58 measured first bands of closed shells, many with heavy atoms, G₀W₀ is off by a mean of 0.15 eV (1.3%) and at most 0.5 eV, which passes the limit of 3% that was set beforehand. Radicals' aren't checked.", "On 16 measured polarisabilities (of hydrides, halides, three metallocenes and OsO4), ωB97M-V is off by a mean of 0.31 Å³ (3.6%), which passes the limit of 6% that was set beforehand, as do its trends. It had no case like this one, so this counts as unchecked."], "vertical_ionisation_energy_eV": {"ωB97M-V": 9.34, "PBE0-D3(BJ)": 9.09, "r²SCAN-D4": 8.87, "B2GP-PLYP-D3(BJ)": 9.17, "CCSD(T)": 9.4}, "Hartree–Fock_orbitals_[binding_eV,kinetic_eV,electrons]": [[9.6, 26.6, 2, "moved to the ionisation energy"], [12.6, 60.5, 2], [14.7, 57.5, 2], [16.2, 25.2, 4], [16.6, 32.5, 2], [18.3, 47.4, 2], [27.2, 34.0, 2], [35.4, 71.1, 2], [208.7, 297.1, 2], [305.6, 435.7, 2], [558.2, 794.4, 2]], "BEB_cross_section_Å²": {"10 eV": 0.114, "12 eV": 0.47, "15 eV": 1.06, "20 eV": 2.55, "30 eV": 4.91, "50 eV": 6.89, "70 eV": 7.35, "100 eV": 7.2, "200 eV": 5.77, "500 eV": 3.42, "1000 eV": 2.08}, "its_peak": {"eV": 76, "Å²": 7.37}, "BEB_rate_coefficient_for_Maxwellian_electrons_m³_per_s": {"kT = 2 eV": {"value": 2.2e-16, "with_the_methods'_highest_and_lowest_ionisation_energies": [2.2e-16, 3e-16]}, "kT = 3 eV": {"value": 1.6e-15, "with_the_methods'_highest_and_lowest_ionisation_energies": [1.6e-15, 1.9e-15]}, "kT = 5 eV": {"value": 9.7e-15, "with_the_methods'_highest_and_lowest_ionisation_energies": [9.6e-15, 1.1e-14]}, "kT = 10 eV": {"value": 5e-14, "with_the_methods'_highest_and_lowest_ionisation_energies": [5e-14, 5.3e-14]}}, "on_G₀W₀'s_levels": {"G₀W₀_levels_[binding_eV,kinetic_eV,electrons,make-up]": [[9.4, 28.8, 2, "40% B 2p, 40% B 2s"], [11.3, 60.9, 2, "99% O 2p"], [13.5, 58.5, 2, "80% O 2p"], [15.7, 25.7, 4, "58% C 2p, 35% H 1s"], [15.9, 33.6, 2, "56% C 2p, 27% B 2s"], [17.4, 47.8, 2, "65% O 2p, 29% H 1s"], [24.2, 34.7, 2, "50% C 2s, 32% H 1s"], [31.0, 71.4, 2, "70% O 2s, 27% H 1s"], [188.4, 296.5, 2, "100% B 1s", "DFT's"], [279.8, 435.3, 2, "99% C 1s", "DFT's"], [521.6, 793.8, 2, "100% O 1s", "DFT's"]], "BEB_cross_section_Å²": {"10 eV": 0.0882, "12 eV": 0.468, "15 eV": 1.18, "20 eV": 2.85, "30 eV": 5.37, "50 eV": 7.46, "70 eV": 7.92, "100 eV": 7.73, "200 eV": 6.18, "500 eV": 3.65, "1000 eV": 2.22}, "its_peak": {"eV": 75, "Å²": 7.93}, "BEB_rate_coefficient_for_Maxwellian_electrons_m³_per_s": {"kT = 2 eV": 2.3e-16, "kT = 3 eV": 1.7e-15, "kT = 5 eV": 1.1e-14, "kT = 10 eV": 5.5e-14}, "agreement": "Its first level, at 9.45 eV, is 1% above ωB97M-V's vertical ionisation energy. Its peak is 8% above that on Hartree–Fock's levels, and its rate at kT = 3 eV is 7% above theirs."}, "in_ωB97M-V": {"dipole_moment_D": 4.82, "mean_polarisability_Å³": 6.57}, "atoms_in_ωB97X-D3(BJ)_Å": "B 0.000 0.000 0.000; C 1.476 -0.131 -0.378; H 1.973 -0.844 0.292; H 1.569 -0.488 -1.411; H 1.971 0.844 -0.291; O -2.991 0.730 1.060; H -3.539 -0.019 0.812; H -2.105 0.506 0.731", "run_times": ["ωB97X-D3(BJ) relaxations of a neutral species, with its vibrations, and its single points in four functionals and with spin–orbit coupling, and its ions at that structure, its Hartree–Fock orbitals and its dipole in small fields, in PySCF (8 atoms): 274 s on 4 vCPUs (AMD EPYC).", "a repeat of a neutral's Hartree–Fock orbitals, in PySCF (8 atoms): 24 s on 16 vCPUs (AMD EPYC).", "ωB97X-D3(BJ) single points of a neutral and its cation, with the neutral's Hartree–Fock orbitals and G0W0 levels, in PySCF (8 atoms): 14 s on 4 vCPUs (AMD EPYC)."]}